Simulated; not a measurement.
{"formula": "Sr2Cu3AlGe4", "space_group": "P-4m2", "property": "phonon-limited electrical resistivity", "method": {"name": "Harmonic phonons and their coupling to the electrons by linear response in r²SCAN, without spin–orbit coupling, and then the Boltzmann equation, whose result our own script scales to the converged plasma energy", "program": "dft", "known_error": "In our tests it gave 0.35 to 1.6 times the measured resistivities of 37 compounds, and typically 0.85 times."}, "notes": ["The mesh of phonons stands for a supercell 12 Å wide. The electrons' smearing of 0.4 eV, with which the phonons were calculated, can hide a weak charge-density wave. For the sums over the Fermi surface, the phonons and their coupling were interpolated onto a much denser mesh.", "The resistivity that is given without an axis is the inverse of the conductivity's mean over directions, the mean free path is a mean too, and the plasma energy a root mean square.", "In our tests on 20 superconductors, λ in r²SCAN was typically 1.5 times the value inferred from experiment."], "caution": "Some of these results are doubtful; see the notes after them.", "structure": {"cell": {"a": 4.183, "c": 10.765}, "sites": [["Sr", "2g", 0, 0.5, 0.2561], ["Cu", "1a", 0, 0, 0], ["Cu", "2g", 0, 0.5, 0.6292], ["Al", "1b", 0.5, 0.5, 0], ["Ge", "1c", 0.5, 0.5, 0.5], ["Ge", "1d", 0, 0, 0.5], ["Ge", "2g", 0, 0.5, 0.8606]], "relaxed_in": "r²SCAN", "starting_structure": "a calculated one from the Alexandria database"}, "values": {"resistivity_300K_microohm_cm": 21, "resistivity_by_axis_300K_microohm_cm": {"a": 15, "c": 68}, "resistivity_rise_300K_percent_per_K": 0.36, "resistivity_77K_microohm_cm": 3.7, "resistivity_of_8nm_wire_along_best_of_three_axes_300K_microohm_cm": 32, "current_weighted_mean_free_path_300K_nm": 9.0, "drude_lifetime_300K_fs": 12, "electronic_thermal_conductivity_by_wiedemann_franz_300K_W_per_m_K": 35, "plasma_energy_eV": 4.5, "plasma_energy_by_axis_eV": {"a": 5.2, "c": 2.5}, "root_mean_square_fermi_speed_1e6_m_per_s": 0.72, "states_of_both_spins_at_fermi_level_per_eV_per_atom": 0.29, "electron_phonon_coupling_lambda": 0.35, "transport_electron_phonon_coupling": 0.35, "phonon_energy_below_which_half_of_the_transport_coupling_lies_meV": 14, "phonon_energy_below_which_half_of_the_resistivity_at_77K_lies_meV": 12}, "ground_state": {"method": "r²SCAN", "program": "dft", "energy_above_hull_meV_per_atom": 29, "magnetic_order": "none"}, "notes_on_the_results": {"notes": ["In μΩ cm, the resistivity is 1207 times the transport coupling, λ_tr, over the square of the plasma energy in eV, times 0.97 for how fully 300 K excites the phonons, and times 1.04 for the rest: the current favours the states that scatter least, and the bands change within kT of the Fermi level. The rise with temperature and the value at 77 K are by Ziman's formula, which at 77 K lay 10 to 80% above the full Boltzmann equation in our tests.", "The wire is a square one along a, the best of three directions at right angles, whose walls scatter every electron diffusely. Wires in other directions may differ: in our two tests on cubic metals, they gave up to 7% more in NiAl, and about twice as much in ReO₃.", "The mean free path isn't scaled to the converged plasma energy, and its convergence with the mesh for the Fermi surface wasn't checked. With an eighth of the points on the mesh for the Fermi surface, the resistivity comes out within 1%, and the wire's differs by under 1%. The full mesh's density of states is within 3% of the converged one. The phonons' own mesh wasn't refined. At q = (0, 0, 0.5), q = (0.5, 0, 0.5) and q = (0.5, 0.5, 0.5) in the reciprocal axes of the cell that is given, where a distortion would double the primitive cell, the phonons are merely interpolated, so an instability there could be missed."]}, "run_times": {"this_property": ["r²SCAN single point, 2 runs (10 atoms): 9 s (64 k-points) and 33 s (486 k-points) on 4 vCPUs (Intel Xeon).", "r²SCAN relaxation (10 atoms, 196 k-points, 5 steps): 35 s on 4 vCPUs (Intel Xeon).", "r²SCAN DFPT electron–phonon coupling with its ground state, Boltzmann resistivity and Eliashberg equations (10 atoms, 216 k-points, 8-point q-mesh, 4,096-point fine k- and q-mesh): 27 min on 60 vCPUs (Intel Xeon).", "Together these used 27 vCPU-hours."]}}